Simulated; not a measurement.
{"formula": "CaNi2B", "space_group": "P6_222", "property": "relaxed structure and formation energy", "method": {"name": "r²SCAN", "program": "dft", "known_error": "On alloys and other crystals with few anions or none in our tests, it missed measured formation enthalpies by 0.05 eV per atom and volumes by 1.5% on average. Its competing phases and elements may have used any of our builds. Put on one zero, their energies agreed within 0.13 meV per atom in nine of ten, but about one magnetic run in fifty ended in another state."}, "notes": ["A learned potential took the relaxation's first steps, and DFT finished it. No distortion of lower symmetry was looked for, except any that an order of spins or orbitals brings, so the crystal may be unstable against one.", "The hull is built from a list of measured and predicted phases of these elements, in the same method. Most of those were relaxed by a learned potential and then loosely by DFT, which in a few left the potential's cell as it was.", "In our tests the cohesive energies of 22 transition metals missed by 0.4 eV per atom on average, and a compound carries its elements' errors in proportion.", "The states at the Fermi level are averaged over about 0.1 eV.", "The formation energy is relative to fcc Ca, ferromagnetic fcc Ni and α-rhombohedral B.", "Our list of phases has no other structure of this formula, so none was compared."], "values": {"formation_energy_eV_per_atom": -0.261, "energy_above_hull_meV_per_atom": 83, "cohesive_energy_eV_per_atom": 4.66, "band_gap_eV": 0.0, "states_at_fermi_level_per_eV_per_atom": 0.49, "unenhanced_sommerfeld_coefficient_mJ_per_K2_per_mol_of_atoms": 1.16, "density_g_per_cm3": 5.29, "volume_Å3_per_atom": 13.2, "magnetic_order": "none", "dimensions_of_bonding": 3, "is_polar": false, "nearest_neighbours_Å": {"Ni–B": 2.02, "Ca–Ni": 2.76}, "neighbours": {"Ca": "8 Ni (4 at 2.76 and 4 at 2.91 Å), 4 B at 2.86 Å and 4 Ca at 3.43 Å [2 more B at 3.27 Å]", "Ni": "2 B at 2.02 Å (116° apart), 3 Ni (1 at 2.45 and 2 at 2.50 Å) and 4 Ca (2 at 2.76 and 2 at 2.91 Å)", "B": "4 Ni at 2.02 Å and 4 Ca at 2.86 Å"}, "lowest_mixture_of_other_formulas": [{"formula": "Ca3Ni7B2", "space_group": "R-3m", "share_of_atoms": 0.6, "formation_energy_eV_per_atom": -0.316, "structure_is_from": "the Materials Project"}, {"formula": "CaNi2B2", "space_group": "C2/c", "share_of_atoms": 0.375, "formation_energy_eV_per_atom": -0.413, "structure_is_from": "our own calculations"}, {"formula": "Ca", "share_of_atoms": 0.025}], "energy_above_that_mixture_meV_per_atom": 83}, "structure": {"cell": {"a": 5.288, "c": 6.543}, "sites": [["Ca", "3c", 0.5, 0, 0], ["Ni", "6i", 0.1339, 0.2678, 0], ["B", "3d", 0.5, 0, 0.5]], "relaxed_in": "r²SCAN", "before_relaxation": {"source": "a calculated one from the Alexandria database", "space_group": "P6_222", "cell": {"a": 5.287, "c": 6.729}, "sites": [["Ca", "3c", 0.5, 0, 0], ["Ni", "6i", 0.1364, 0.2728, 0], ["B", "3d", 0.5, 0, 0.5]]}}, "notes_on_the_results": {"notes": ["No lower state came from starting with parallel spins."]}, "run_times": {"relaxation_and_ground_state": ["The learned potential PET-OMat, first guess at the structure, which DFT may not use (12 atoms): 8 s on 4 vCPUs (Intel Xeon).", "r²SCAN single point, 5 runs (12 atoms): from 17 s (294 k-points, light settings) to 37 s (800 k-points) on 4 vCPUs (Intel Xeon), summing to 2.1 min.", "r²SCAN relaxation (12 atoms, 294 k-points, 7 steps): 13 s on 16 vCPUs (Intel Xeon).", "r²SCAN single point with band energies (12 atoms, 384 k-points, bands at 132 k-points): 16 s on 16 vCPUs (AMD EPYC).", "Together these used 17 vCPU-minutes."]}}